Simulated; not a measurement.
{"formula": "InV3O9", "space_group": "C2/c", "property": "Seebeck coefficient against doping and temperature", "of": {"carriers": "holes"}, "method": {"name": "Boltzmann equation at a constant relaxation time, on HSE06's bands with spin–orbit coupling, as our own script fitted them to its levels and r²SCAN's", "program": "The DFT code and BoltzTraP2 26.3.1", "known_error": "In our only tests with gaps over 1 eV in r²SCAN, on three oxides and TiCoSb, whose gaps reach 2.2 eV, it fell short of all 14 measured coefficients, typically by a third."}, "notes": ["BoltzTraP2 interpolated the bands from 88 k-points that symmetry leaves distinct, and misses further points near the edges by about 3 meV.", "Each mass is that of one parabolic band with as many holes and the same conductivity or Seebeck coefficient.", "The values without an axis are for grains of all orientations side by side. In so low a symmetry the axes are the conductivity's principal ones, which are found anew at each doping and temperature.", "While one sign of carrier conducts, the coefficient depends on how the relaxation time changes with energy, and not on its length. The second set of values has scattering in proportion to the density of states, which in doped crystals missed measurements by more, nearly always falling short, and sometimes had the wrong sign.", "Doping only moves the Fermi level in the static crystal's bands, which is crude at 10²¹ per cm³. Phonon drag and polarons are left out, and whether the crystal can be so doped or so heated isn't calculated.", "The remaining notes are on the crystal's structure and ground state.", "In our tests on thirteen oxides of pentavalent V, the gap in r²SCAN was from 13% narrower than the measured one to 30% wider, and more often wider."], "caution": "Some of these results are doubtful; see the notes after them.", "values": {"net_doping_per_cm3": [1e+18, 1e+19, 1e+20, 1e+21], "seebeck_coefficient_microvolt_per_K": {"300 K": [755, 556, 358, 156], "600 K": [816, 618, 420, 223], "900 K": [860, 661, 463, 266]}, "seebeck_coefficient_with_scattering_by_density_of_states_microvolt_per_K": {"300 K": [736, 538, 340, 145], "600 K": [802, 603, 405, 208], "900 K": [848, 650, 451, 255]}, "seebeck_coefficient_by_axis_microvolt_per_K": {"best conducting": {"300 K": [757, 559, 360, 158], "600 K": [808, 610, 411, 213], "900 K": [844, 646, 448, 250]}, "second": {"300 K": [745, 547, 348, 149], "600 K": [821, 623, 425, 230], "900 K": [874, 675, 477, 282]}, "third": {"300 K": [761, 562, 363, 160], "600 K": [828, 629, 431, 235], "900 K": [873, 674, 476, 280]}}, "conductivity_over_relaxation_time_1e18_per_ohm_m_s": {"300 K": [0.0025, 0.025, 0.24, 2.1], "600 K": [0.0015, 0.015, 0.15, 1.4], "900 K": [0.0011, 0.011, 0.11, 1.1]}, "conductivity_over_relaxation_time_by_axis_1e18_per_ohm_m_s": {"best conducting": {"300 K": [0.0038, 0.038, 0.37, 3.3], "600 K": [0.0023, 0.023, 0.23, 2.1], "900 K": [0.0016, 0.016, 0.16, 1.5]}, "second": {"300 K": [0.0019, 0.019, 0.19, 1.6], "600 K": [0.0011, 0.011, 0.11, 1.0], "900 K": [0.0009, 0.009, 0.089, 0.85]}, "third": {"300 K": [0.0017, 0.017, 0.17, 1.5], "600 K": [0.0011, 0.011, 0.11, 1.0], "900 K": [0.00088, 0.0088, 0.088, 0.84]}}, "fermi_level_below_the_valence_band_top_eV": {"300 K": [-0.18, -0.12, -0.06, 0.0], "600 K": [-0.41, -0.29, -0.17, -0.05], "900 K": [-0.66, -0.48, -0.3, -0.11]}, "conductivity_mass_in_electron_masses": {"300 K": [11, 11, 12, 13], "600 K": [19, 19, 19, 20], "900 K": [25, 25, 25, 26]}, "seebeck_mass_in_electron_masses": {"300 K": [7.6, 7.6, 7.5, 6.5], "600 K": [6.1, 6.1, 6.1, 5.8], "900 K": [5.7, 5.7, 5.7, 5.6]}, "highest_power_factor_over_relaxation_time_1e10_W_per_m_K2_s": {"300 K": 5.5, "600 K": 6.9, "900 K": 7.6}, "doping_at_that_power_factor_per_cm3": {"300 K": 7e+20, "600 K": 1e+21, "900 K": 1e+21}, "seebeck_coefficient_at_that_power_factor_microvolt_per_K": {"300 K": 194, "600 K": 223, "900 K": 266}, "gap_of_these_bands_eV": 4.2}, "structure": {"cell": {"a": 14.443, "b": 7.193, "c": 10.341, "beta": 125.92}, "sites": [["In", "4c", 0.25, 0.25, 0], ["V", "4e", 0, 0.4651, 0.25], ["V", "8f", 0.1159, 0.1016, 0.1773], ["O", "4a", 0, 0, 0], ["O", "8f", 0.0692, 0.3217, 0.193], ["O", "8f", 0.0967, 0.4039, 0.9025], ["O", "8f", 0.1534, 0.0296, 0.8324], ["O", "8f", 0.2252, 0.1266, 0.1666]], "relaxed_in": "r²SCAN", "starting_structure": "a calculated one from the Alexandria database"}, "ground_state": {"method": "r²SCAN", "program": "dft", "energy_above_hull_meV_per_atom": 2, "magnetic_order": "none"}, "notes_on_the_results": {"notes": ["The holes are so heavy that they may hop rather than move in bands, which the calculation assumes.", "The bands are r²SCAN's, corrected by a fit to HSE06's own levels at 36 k-points. Near the edges the fit misses a point that is left out of it by about 7 meV, on average.", "The bands have a gap of 4.20 eV, against a gap of 3.08 eV in r²SCAN with spin–orbit coupling.", "Within 0.3 eV of their top, the valence bands have maxima at Γ (one valley), at the zone-boundary point k = (1, 0, 0) (one valley, 0.01 eV lower), at a point near k = (0.77, 0, −0.08) (2 valleys, 0.07 eV lower), at Γ (one valley, 0.07 eV lower) and further off at other points. Here k is in the reciprocal axes of the conventional cell. Near the valence band's top the fit misses one of HSE06's own levels by 29 meV, so a valley there may be only the fit's, and the holes' masses and coefficients may be well off. Valleys with a barrier of under 15 meV between them count as one.", "The highest power factor is sought among the dopings of 10¹⁷ to 10²¹ per cm³ that give the coefficient the carriers' own sign, and leave the Fermi level within 0.5 eV of the gap. At 600 and 900 K it is still rising at one of those limits."]}, "run_times": {"this_property": ["r²SCAN+SOC single point with band energies, 4 runs (26 atoms, 24 k-points): from 16 s (bands at 6 k-points) to 59 s (bands at 65 k-points) on 16 vCPUs (AMD EPYC), summing to 2.6 min.", "Gaussian-process model of a hybrid's correction to the bands, 3 runs: 1 to 2 s each on 4 vCPUs (AMD EPYC), summing to 5 s.", "HSE06+SOC single point with band energies, 5 runs (26 atoms, 12 k-points, bands at 6 k-points, light settings): 81 s to 1.9 min each on 32 vCPUs (AMD EPYC), summing to 7.9 min.", "BoltzTraP2, band interpolation and Boltzmann transport (26 atoms, 24 bands, 88 irreducible k-points): 6 s on 4 vCPUs (AMD EPYC).", "BoltzTraP2, band interpolation and search for valleys (26 atoms, 24 bands, 88 irreducible k-points): 2 s on 4 vCPUs (AMD EPYC).", "Together these used 4.9 vCPU-hours."]}}